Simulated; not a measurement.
{"material": "amorphous Si₇₇K₂₃ oxide", "family": "silicate glasses and oxynitrides", "design": {"base": "Si", "second": "K", "second_percent": 23, "third": null, "third_percent": 0, "fourth": null, "fourth_percent": 0, "nitrogen": 0}, "nominal_atomic_percent": {"K": 8.66, "O": 62.34, "Si": 29.0}, "method": "One cell of this glass, which learned potentials quenched from the melt and DFT then relaxed. One cell's values scatter about the glass's. Springs kept the hot anions from pairing. So fast a quench leaves more disorder than a real glass has, and the composition may really crystallise or unmix. VASP then calculated the cells in r²SCAN+rVV10 at one k-point, without spin. A cell counts as relaxed if no force is over 0.15 eV/Å. A learned potential proposes how the ions follow a strain or a field, and directions in which it slides are pinned. That can leave one cell's modulus a fifth too high. The moduli are Voigt's averages, an upper bound. Neighbours are counted within 1.32 times the cation's usual distance to its three nearest anions, and their means are over the cations. The mean bond length averages each kind of bond's median. The formation energy is from the elements' crystals and molecules, whose runs had their own cutoff and k-meshes, with no correction. The electrons' responses are plain r²SCAN's. The spectrum is of independent electrons on a finer mesh, with the empty bands raised by HSE06's shift. Tauc's line is fitted where α is 30,000 to 200,000 per cm, and no gap is given where it ends well below the cells' lowest transitions. The index is at 633 nm, from ε∞ in a finite field, with that spectrum's dispersion.", "check_against_measurements": {"summary": "Against measurements on dense films and bulk glasses of oxides and oxynitrides, this method's mean error, and its root-mean-square error in a change, were: density 1% low and 5% (45 cases); Young's modulus 18% low and 21% (29 cases); index 1% high and 3% (34 cases); dielectric constant κ 3% low and 37% (76 cases); Tauc gap 13% low and 23% (31 cases, and 1 with no value). Over amorphous materials of all sorts, they were 1% high and 2% for 50 bond lengths, and 1% high and 13% for 53 coordination numbers. No formation energy or thermal conductivity was compared.", "properties": {"density": {"bar": "met", "least_change_taken_as_resolved": "12%"}, "Young's modulus": {"bar": "missed, with an error in a change of 21% (23% among films), against a bar of 11% and 64% for predicting no change", "least_change_taken_as_resolved": "26%"}, "refractive index": {"bar": "missed, with an error in a change of 4.1% among films, against a bar of 3.5% and 19% for predicting no change", "least_change_taken_as_resolved": "7%"}, "dielectric constant κ": {"bar": "missed, with an error in a change of 37% (45% among films), against a bar of 15% and 90% for predicting no change", "least_change_taken_as_resolved": "45%"}, "Tauc gap": {"bar": "missed, with an error in a change of 23%, against a bar of 9% and 39% for predicting no change", "least_change_taken_as_resolved": "26%"}, "mean bond length": {"bar": "missed, with an error in a change of 2.7% among films, against a bar of 2% and 22% for predicting no change", "least_change_taken_as_resolved": "4%"}, "mean coordination number": {"bar": "missed, with an error in a change of 13% (15% among films), against a bar of 10% and 69% for predicting no change", "least_change_taken_as_resolved": "17%"}}}, "atoms_in_the_cell": {"K": 8, "O": 62, "Si": 29}, "density_g_per_cm3": 2.138, "youngs_modulus_gpa": 41.579, "mean_coordination": 4.432, "mean_bond_length_angstrom": 1.997, "formation_energy_ev_per_atom": -2.868, "bulk_modulus_gpa": 25.031, "shear_modulus_gpa": 16.997, "failures": [], "structure_from_the_learned_potential": {"cubic_cell_side_angstrom": 11.844, "positions_angstrom": {"K": [[6.352, 5.147, 2.97], [3.775, 2.917, 7.196], [3.065, 2.263, 2.969], [1.083, 8.929, 4.524], [6.093, 0.339, 1.564], [0.398, 4.629, 3.617], [5.939, 8.891, 8.919], [8.742, 6.701, 6.027]], "O": [[2.883, 4.653, 10.937], [9.295, 8.069, 1.05], [3.124, 9.145, 9.849], [9.437, 10.938, 6.53], [11.329, 4.299, 7.155], [4.824, 9.101, 11.776], [0.033, 8.204, 1.498], [3.388, 10.353, 5.384], [9.186, 0.757, 0.295], [9.121, 2.852, 7.331], [5.794, 9.652, 4.478], [3.766, 7.14, 7.959], [10.55, 9.377, 8.295], [7.047, 3.308, 9.189], [2.782, 1.518, 9.904], [1.519, 3.354, 8.554], [3.745, 9.007, 3.221], [7.126, 7.278, 3.903], [4.584, 5.288, 6.325], [2.098, 0.768, 6.222], [10.19, 11.032, 10.287], [8.901, 1.636, 9.652], [6.86, 10.54, 7.059], [2.601, 4.696, 1.821], [7.26, 0.248, 5.322], [11.396, 4.614, 9.75], [4.064, 6.381, 4.037], [11.389, 1.803, 6.23], [2.136, 7.362, 2.495], [4.373, 11.665, 3.303], [5.31, 1.559, 10.32], [0.317, 2.235, 10.641], [6.972, 1.3, 7.721], [10.044, 3.798, 4.943], [0.124, 10.972, 6.584], [4.563, 4.918, 8.885], [2.26, 9.231, 0.497], [4.727, 7.084, 1.668], [2.263, 6.616, 5.883], [2.925, 10.82, 7.925], [6.898, 7.707, 0.241], [5.466, 4.124, 11.183], [8.104, 10.153, 11.785], [6.421, 6.664, 7.795], [10.491, 10.377, 0.949], [4.733, 0.429, 6.636], [3.837, 1.752, 0.652], [2.724, 4.13, 4.89], [0.463, 4.35, 0.357], [9.956, 3.251, 11.552], [10.796, 8.663, 5.779], [0.818, 10.226, 9.561], [1.304, 5.95, 8.242], [1.689, 6.639, 0.066], [8.241, 9.545, 4.742], [0.658, 0.902, 8.427], [7.409, 2.516, 11.667], [10.98, 8.638, 10.869], [7.245, 9.411, 2.281], [1.627, 8.514, 7.705], [3.728, 11.323, 11.177], [4.768, 6.607, 10.925]], "Si": [[3.274, 11.499, 6.5], [2.228, 7.025, 7.459], [6.251, 2.869, 10.558], [8.069, 2.294, 8.396], [10.699, 9.888, 6.726], [7.864, 8.828, 0.916], [11.103, 9.808, 9.721], [3.866, 1.133, 11.08], [3.356, 5.51, 5.243], [11.451, 3.643, 11.049], [3.415, 9.766, 11.32], [6.349, 0.234, 6.701], [1.559, 7.868, 1.069], [10.423, 3.181, 6.318], [1.334, 1.972, 9.416], [4.369, 10.288, 4.022], [4.365, 5.086, 10.48], [8.025, 10.696, 5.825], [9.475, 11.08, 11.734], [8.906, 2.069, 11.22], [3.708, 7.434, 2.893], [0.533, 0.682, 6.828], [2.093, 9.685, 8.722], [7.058, 8.831, 3.845], [5.001, 6.044, 7.724], [0.452, 4.588, 8.393], [5.283, 7.585, 0.242], [1.985, 5.032, 0.437], [10.68, 8.784, 0.623]]}}, "structure_relaxed_by_dft": {"cubic_cell_side_angstrom": 11.807, "positions_angstrom": {"K": [[6.246, 5.08, 2.848], [3.77, 2.906, 7.174], [3.022, 2.239, 2.958], [1.102, 8.936, 4.502], [6.076, 0.268, 1.517], [0.375, 4.642, 3.589], [5.938, 8.869, 8.907], [8.745, 6.618, 5.974]], "O": [[2.855, 4.623, 10.877], [9.253, 8.031, 1.056], [3.118, 9.116, 9.832], [9.418, 10.896, 6.493], [11.282, 4.312, 7.136], [4.808, 9.094, 11.76], [0.02, 8.147, 1.492], [3.375, 10.306, 5.38], [9.164, 0.758, 0.312], [9.095, 2.857, 7.308], [5.764, 9.581, 4.488], [3.762, 7.124, 7.933], [10.529, 9.336, 8.254], [7.03, 3.316, 9.17], [2.778, 1.528, 9.874], [1.502, 3.35, 8.525], [3.724, 8.976, 3.2], [7.085, 7.211, 3.86], [4.568, 5.268, 6.302], [2.097, 0.775, 6.201], [10.147, 10.998, 10.246], [8.892, 1.655, 9.642], [6.849, 10.497, 7.038], [2.675, 4.705, 1.807], [7.246, 0.247, 5.299], [11.365, 4.618, 9.744], [4.058, 6.347, 4.024], [11.357, 1.81, 6.212], [2.116, 7.326, 2.499], [4.373, 11.63, 3.31], [5.303, 1.552, 10.276], [0.313, 2.238, 10.626], [6.97, 1.288, 7.711], [10.002, 3.796, 4.914], [0.134, 10.937, 6.555], [4.552, 4.893, 8.846], [2.236, 9.214, 0.512], [4.708, 7.061, 1.655], [2.259, 6.609, 5.858], [2.931, 10.804, 7.92], [6.871, 7.674, 0.211], [5.444, 4.124, 11.16], [8.069, 10.122, 11.751], [6.42, 6.644, 7.774], [10.461, 10.336, 0.945], [4.73, 0.426, 6.614], [3.863, 1.788, 0.656], [2.686, 4.107, 4.891], [0.481, 4.344, 0.394], [9.927, 3.264, 11.56], [10.778, 8.62, 5.736], [0.817, 10.208, 9.544], [1.295, 5.954, 8.221], [1.706, 6.622, 0.053], [8.211, 9.489, 4.715], [0.654, 0.894, 8.41], [7.381, 2.517, 11.651], [10.937, 8.601, 10.827], [7.188, 9.371, 2.271], [1.626, 8.511, 7.673], [3.693, 11.308, 11.165], [4.722, 6.599, 10.873]], "Si": [[3.269, 11.465, 6.485], [2.223, 7.019, 7.433], [6.231, 2.868, 10.535], [8.054, 2.299, 8.382], [10.677, 9.846, 6.687], [7.824, 8.79, 0.909], [11.066, 9.776, 9.683], [3.86, 1.15, 11.052], [3.338, 5.487, 5.226], [11.421, 3.649, 11.047], [3.395, 9.75, 11.302], [6.345, 0.23, 6.686], [1.55, 7.838, 1.071], [10.39, 3.187, 6.292], [1.324, 1.973, 9.396], [4.355, 10.242, 4.018], [4.339, 5.069, 10.438], [8.004, 10.647, 5.793], [9.443, 11.047, 11.698], [8.884, 2.079, 11.215], [3.693, 7.399, 2.884], [0.533, 0.685, 6.807], [2.092, 9.668, 8.706], [7.022, 8.766, 3.83], [4.996, 6.027, 7.696], [0.444, 4.593, 8.375], [5.255, 7.566, 0.229], [2.006, 5.016, 0.438], [10.638, 8.74, 0.618]]}}, "run_times": ["melt and quench on the learned potential PET-MAD-S 1.6 (with VASP's single points, to correct its pressure), 6 runs (99 to 102 atoms): 3,376 to 7,270 s each on 4 vCPUs (AMD EPYC, Intel Xeon).", "r²SCAN+rVV10 relaxation in VASP, 6 runs (99 to 102 atoms): 261 to 1,187 s each on 16 vCPUs (AMD EPYC, Intel Xeon).", "r²SCAN response to a field in VASP, 4 runs (99 to 102 atoms): 767 to 3,184 s each on 16 vCPUs (AMD EPYC, Intel Xeon).", "r²SCAN+rVV10 force constants in VASP, 4 runs (99 to 102 atoms): 482 to 927 s each on 16 vCPUs (AMD EPYC, Intel Xeon).", "r²SCAN+rVV10 elastic constants in VASP, 6 runs (99 to 102 atoms): 742 to 1,034 s each on 16 vCPUs (AMD EPYC, Intel Xeon).", "HSE06 levels in VASP, 4 runs (99 to 102 atoms): 135 to 214 s each on 16 vCPUs (AMD EPYC, Intel Xeon).", "r²SCAN optical spectrum in VASP, 4 runs (99 to 102 atoms): 458 to 575 s each on 16 vCPUs (AMD EPYC, Intel Xeon).", "r²SCAN response to a field in VASP (again, by damped steps, as the Born charges had missed their sum rule) (102 atoms): 1,665 s on 16 vCPUs (Intel Xeon)."]}